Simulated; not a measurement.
{"formula": "Na2PaPuS4", "space_group": "P2/m", "property": "orbital make-up of the electronic states", "method": {"name": "r²SCAN, with Löwdin's projections of the states", "program": "our DFT code", "known_error": "In our tests on 61 crystals, our DFT code and VASP agreed within 0.05 eV on a centre and 1 point on a share nine times in ten, but another choice of orbitals often changes a share by 10 to 60% of itself, and typically moves a centre by 0.1 eV, or by 0.3 for an early metal's d and 0.7 for a metal's p."}, "notes": ["Our DFT code projects the states on free atoms' orbitals, made orthogonal by Löwdin's method, and our own script averages over energy, so counts and shares are approximate.", "A shell's centre is the mean energy of the middle 80% of its filled states, over all its element's atoms, and its marks are the means around their 10% and 90% points. Its count includes its share of the bonds, so a formally empty shell has one too.", "Energies are from the Fermi level, and states are counted down to −12 eV, or −17 for Pa 6d, Pu 6d and S 3p. A shell may have gaps between its marks, so its centre is a mean and needn't be a level. Weight in a distant band can pull a mark far out, and the centre too.", "In reality the 5f states of Pa and Pu are much changed by spin–orbit coupling and by correlation, which are left out, so their figures are only a rough guide.", "Densities of states are of both spins, and are converged to about 5%, except beside narrow peaks and in dips. Those at the Fermi level are averaged over about 0.1 eV, so beside a steep edge they take in its tail.", "The rest of the states lies in shells that aren't named, such as most elements' outer s, or in no orbital, as between the atoms. Most metals' empty p shells aren't projected on, so their neighbours' counts and shares take in part of that weight.", "The d shells of Pa and Pu are wide enough to take in part of the neighbours' states, so their weight in the filled states and at the Fermi level can be too high.", "The remaining notes are on the crystal's structure and ground state.", "Few compounds of Pa have been made, so a missing competing phase is likelier than usual.", "A partly filled 5f shell has several states in r²SCAN, and a calculation can end in one that is up to 0.1 eV per atom above the lowest, with another gap and another ranking of the magnetic orders.", "The ground state's moments on protactinium and plutonium are the spins alone, without the orbital moments that spin–orbit coupling brings. The real moments on protactinium and plutonium, and their order, may be quite different, or they may vanish.", "r²SCAN puts the filled 5f levels of protactinium and plutonium too high and the empty ones too low, which can close a gap, and then makes its magnetic order unreliable.", "r²SCAN can give a metal moments that are too large, or that the real one lacks, and can choose the wrong order."], "caution": "The crystal's structure or ground state is in some doubt; see the notes after the results.", "values": {"filled_shells": {"Pa 6d": {"electrons_per_atom": 2.4, "centre_eV": null, "lower_mark_eV": null, "upper_mark_eV": -1.6}, "Pa 5f": {"electrons_per_atom": 1.8, "centre_eV": -1.3, "lower_mark_eV": -4.0, "upper_mark_eV": -0.2}, "Pu 6d": {"electrons_per_atom": 1.9, "centre_eV": null, "lower_mark_eV": null, "upper_mark_eV": -2.1}, "Pu 5f": {"electrons_per_atom": 5.5, "centre_eV": -0.95, "lower_mark_eV": -2.3, "upper_mark_eV": -0.3}, "S 3p": {"electrons_per_atom": 4.7, "centre_eV": -4.0, "lower_mark_eV": -5.1, "upper_mark_eV": -3.2}}, "states_at_the_fermi_level_per_eV_per_atom": 0.32, "mean_states_per_eV_per_atom_in_ranges_from_the_fermi_level": {"−1.5 to 0 eV": 0.55, "−0.3 to 0 eV": 0.68, "0 to 0.3 eV": 0.46, "0 to 1.5 eV": 1.07}, "shares_at_the_fermi_level_percent": {"Pu 5f": 43, "Pa 5f": 30, "Pa 6d": 12, "Pu 6d": 6, "S 3p": 6, "the rest": 3}, "states_at_the_fermi_level_per_eV_per_atom_of_its_element": {"Pa 6d": 0.32, "Pa 5f": 0.77, "Pu 6d": 0.16, "Pu 5f": 1.1, "S 3p": 0.036}}, "structure": {"cell": {"a": 6.98, "b": 4.016, "c": 7.087, "beta": 109}, "sites": [["Na", "1a", 0, 0, 0], ["Na", "1e", 0.5, 0.5, 0], ["Pa", "1f", 0, 0.5, 0.5], ["Pu", "1g", 0.5, 0, 0.5], ["S", "2m", 0.2382, 0, 0.7339], ["S", "2n", 0.2468, 0.5, 0.2647]], "relaxed_in": "r²SCAN", "starting_structure": "a calculated one from the Alexandria database"}, "ground_state": {"method": "r²SCAN", "program": "our DFT code", "energy_above_hull_meV_per_atom": 35, "magnetic_order": "ferromagnetic", "kind_of_order_is_decided_in_this_method": false}, "notes_on_the_results": {"notes": ["Part of Pa 6d lies far down, among the s bands, which pull its lower mark down to −13.7 eV, and can pull its centre too, which comes out at −5.44 eV, so neither is given as a value.", "Part of Pu 6d lies far down, among the s bands, which pull its lower mark down to −13.6 eV, and can pull its centre too, which comes out at −5.69 eV, so neither is given as a value.", "Within 1.5 eV of the Fermi level the density of states, per eV and atom and averaged over about 0.1 eV, is highest (2.06) at +1.40 eV. Within 1.5 eV of the Fermi level it is lowest (0.22) at −0.80 eV.", "The remaining notes are on the crystal's structure and ground state.", "The magnetic order is undecided, since the lowest states are too close to rank with confidence."]}, "run_times": {"this_property": ["Our DFT code, r²SCAN single point with density of states (8 atoms, 324 k-points, 1,600-point k-mesh for the density of states, spin-polarised): 70 s on 16 vCPUs (Intel Xeon)."]}}